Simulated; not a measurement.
{"formula": "LaAu2Ge2", "space_group": "I4/mmm", "property": "sound speeds, the Debye temperature, and rough estimates of the thermal conductivity", "method": {"name": "Christoffel's equation for sound, starting from the crystal as relaxed in revPBE+D3", "program": "dft", "run_in": "revPBE+D3", "by_quantity": ["Debye temperature, longitudinal speed of sound, transverse speed of sound: revPBE+D3, from the elastic constants"], "in_general": "The elastic constants, from strained cells in the ground state's own method, give the speeds and the Debye temperature. Cahill's model gives the conductivity of a glass, and Slack's formula a rough one for the crystal, with no scattering calculated and the anharmonicity guessed from Poisson's ratio. In our test on 51 measured crystals, with r²SCAN's elastic constants, Slack's was typically off by a factor of 2.6, either way. The ground state's own program gives the stresses. Our own scripts fit the elastic constants to them, and apply the published formulas."}, "structure": {"cell": {"a": 4.382, "c": 10.536}, "sites": [["La", "2a", 0, 0, 0], ["Au", "4d", 0, 0.5, 0.25], ["Ge", "4e", 0, 0, 0.3845]], "relaxed_in": "revPBE+D3", "starting_structure": "a calculated one from the Alexandria database"}, "values": {"longitudinal_sound_speed_of_a_polycrystal_in_km/s": 3.8, "shear_sound_speed_of_a_polycrystal_in_km/s": 1.96, "Debye_mean_of_the_sound_speeds_in_km/s": 2.19, "highest_sound_speed_in_any_direction_in_km/s": 4.01, "lowest_sound_speed_in_any_direction_in_km/s": 1.64, "acoustic_impedance_of_a_polycrystal_in_MRayl": 42.3, "Debye_temperature_from_the_elastic_constants_in_K": 239, "least_lattice_thermal_conductivity_at_300_K_by_Cahill's_model_in_W/(m_K)": 0.55, "lattice_thermal_conductivity_at_300_K_by_Slack's_formula_in_W/(m_K)": null}, "notes_on_the_results": {"notes": ["Sound, from the elastic constants by the DFT code's revPBE+D3: in a polycrystal 3.80 km/s lengthwise and 1.96 in shear, from a bulk modulus of 104 GPa, a shear modulus of 42.9 GPa and a density of 11.13 g/cm³. Its acoustic impedance is 42.3 MRayl.", "The three waves' speeds in km/s are 3.76, 2.22 and 1.73 along a; 3.79, 2.22 and 2.22 along c. Over all directions they range from 1.64 to 4.01.", "Debye temperature: 239 K, from a mean speed of 2.19 km/s, which is over the single crystal's directions and weights the slowest waves most.", "Cahill's model gives 0.55 W/(m K) at 300 K for the conductivity that its lattice would have as a glass, which is roughly the least that it could have.", "In revPBE+D3 it is a metal, whose electrons carry and scatter heat, so Slack's estimate is left out."]}, "run_times": {"this_calculation": ["revPBE+D3 relaxation in a fixed cell for the elastic constants, 4 runs (5 atoms, 16×16×16 k-mesh): from 32 s (3 steps) to 2.6 min (5 steps) on 16 vCPUs, summing to 5.1 min."]}}